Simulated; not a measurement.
{"formula": "CaGe2O5", "space_group": "P-1", "property": "Seebeck coefficient against doping and temperature", "of": {"carriers": "electrons"}, "method": {"name": "Boltzmann equation at a constant relaxation time, on r²SCAN's bands with spin–orbit coupling", "program": "The DFT code and BoltzTraP2 26.3.1", "known_error": "In our only tests with gaps over 1 eV in r²SCAN, on three oxides and TiCoSb, whose gaps reach 2.2 eV, it fell short of all 14 measured coefficients, typically by a third."}, "notes": ["BoltzTraP2 interpolated the bands from 321 k-points that symmetry leaves distinct, and misses further points near the edges by about 1 meV.", "Each mass is that of one parabolic band with as many electrons and the same conductivity or Seebeck coefficient.", "The values without an axis are for grains of all orientations side by side. In so low a symmetry the axes are the conductivity's principal ones, which are found anew at each doping and temperature.", "While one sign of carrier conducts, the coefficient depends on how the relaxation time changes with energy, and not on its length. The second set of values has scattering in proportion to the density of states, which in doped crystals missed measurements by more, nearly always falling short, and sometimes had the wrong sign.", "The highest power factor is sought among the dopings of 10¹⁷ to 10²¹ per cm³ that give the coefficient the carriers' own sign, and leave the Fermi level within 0.5 eV of the gap.", "Doping only moves the Fermi level in the static crystal's bands, which is crude at 10²¹ per cm³. Phonon drag and polarons are left out, and whether the crystal can be so doped or so heated isn't calculated.", "The remaining notes are on the crystal's structure and ground state.", "The gap in r²SCAN is typically 20 to 30% too narrow, by our tests."], "caution": "Some of these results are doubtful; see the notes after them.", "values": {"net_doping_per_cm3": [1e+18, 1e+19, 1e+20, 1e+21], "seebeck_coefficient_microvolt_per_K": {"300 K": [-362, -176, -51, null], "600 K": [-452, -259, -97, null], "900 K": [-506, -311, -135, null]}, "seebeck_coefficient_with_scattering_by_density_of_states_microvolt_per_K": {"300 K": [-313, -135, -30, null], "600 K": [-403, -212, -62, null], "900 K": [-455, -260, -92, null]}, "seebeck_coefficient_by_axis_microvolt_per_K": {"best conducting": {"300 K": [-362, -176, -51, null], "600 K": [-453, -259, -97, null], "900 K": [-507, -311, -135, null]}, "second": {"300 K": [-362, -176, -51, null], "600 K": [-452, -258, -97, null], "900 K": [-506, -310, -134, null]}, "third": {"300 K": [-362, -176, -51, null], "600 K": [-452, -258, -96, null], "900 K": [-506, -310, -134, null]}}, "conductivity_over_relaxation_time_1e18_per_ohm_m_s": {"300 K": [0.077, 0.76, 7.1, null], "600 K": [0.074, 0.74, 6.9, null], "900 K": [0.072, 0.71, 6.8, null]}, "conductivity_over_relaxation_time_by_axis_1e18_per_ohm_m_s": {"best conducting": {"300 K": [0.081, 0.8, 7.5, null], "600 K": [0.078, 0.78, 7.4, null], "900 K": [0.076, 0.75, 7.2, null]}, "second": {"300 K": [0.079, 0.78, 7.2, null], "600 K": [0.076, 0.75, 7.1, null], "900 K": [0.073, 0.73, 6.9, null]}, "third": {"300 K": [0.071, 0.7, 6.5, null], "600 K": [0.068, 0.68, 6.3, null], "900 K": [0.066, 0.65, 6.2, null]}}, "fermi_level_above_the_conduction_band_bottom_eV": {"300 K": [-0.04, 0.03, 0.21, null], "600 K": [-0.14, -0.01, 0.19, null], "900 K": [-0.26, -0.08, 0.17, null]}, "conductivity_mass_in_electron_masses": {"300 K": [0.37, 0.37, 0.4, null], "600 K": [0.38, 0.38, 0.41, null], "900 K": [0.39, 0.4, 0.42, null]}, "seebeck_mass_in_electron_masses": {"300 K": [0.36, 0.36, 0.37, null], "600 K": [0.36, 0.36, 0.37, null], "900 K": [0.37, 0.37, 0.38, null]}, "highest_power_factor_over_relaxation_time_1e10_W_per_m_K2_s": {"300 K": 2.5, "600 K": 6.8, "900 K": 12}, "doping_at_that_power_factor_per_cm3": {"300 K": 2e+19, "600 K": 5e+19, "900 K": 1e+20}, "seebeck_coefficient_at_that_power_factor_microvolt_per_K": {"300 K": -131, "600 K": -136, "900 K": -135}, "gap_of_these_bands_eV": 3.47}, "structure": {"cell": {"a": 5.423, "b": 5.535, "c": 6.882, "alpha": 105.18, "beta": 101.94, "gamma": 106.74}, "sites": [["Ca", "2i", 0.3388, 0.6808, 0.2307], ["Ge", "1a", 0, 0, 0], ["Ge", "1b", 0, 0, 0.5], ["Ge", "2i", 0.3113, 0.6807, 0.742], ["O", "2i", 0.068, 0.9298, 0.2459], ["O", "2i", 0.0786, 0.685, 0.8848], ["O", "2i", 0.2597, 0.3571, 0.5811], ["O", "2i", 0.3, 0.8868, 0.5889], ["O", "2i", 0.3778, 0.2345, 0.0655]], "relaxed_in": "r²SCAN", "starting_structure": "a measured one from the Crystallography Open Database"}, "ground_state": {"method": "r²SCAN", "program": "dft", "energy_above_hull_meV_per_atom": 0, "magnetic_order": "none"}, "notes_on_the_results": {"notes": ["The bands have a gap of 3.47 eV, against a gap of 3.47 eV without spin–orbit coupling.", "Within 0.3 eV of their bottom, the conduction bands have minima at Γ (one valley).", "A null Seebeck coefficient at one doping is where the Fermi level would lie over 0.5 eV beyond the gap, which wasn't calculated."]}, "run_times": {"this_property": ["r²SCAN+SOC single point with band energies, 3 runs (16 atoms, 60 k-points): from 41 s (bands at 71 k-points) to 2.8 min (bands at 159 k-points) on 16 vCPUs, summing to 4.5 min.", "BoltzTraP2, band interpolation and Boltzmann transport (16 atoms, 8 bands, 321 irreducible k-points): 8 s on 4 vCPUs (Intel Xeon).", "BoltzTraP2, band interpolation and search for valleys (16 atoms, 8 bands, 321 irreducible k-points): 5 s on 4 vCPUs (Intel Xeon).", "Together these used 73 vCPU-minutes."]}}